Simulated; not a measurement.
{"material": "amorphous Al₂O₃ on 4H-SiC", "family": "amorphous insulators on GaN and silicon carbide", "design": {"channel": "4H-SiC", "host": "Al", "guest": null, "share": 0.5, "nitrogen": 0}, "what": "one cell of amorphous Al₂O₃", "formula": "Al50O75", "method": "Quenched from the melt with the learned potential PET-MAD, which also gave the vibrations, and relaxed with its cell in r²SCAN (our DFT code). The gap with vibrations is from one snapshot, so its difference from the gap at rest is noisy. A gap is at Γ. It passes over one filled level for every 20 anions, and up to as many empty ones that are spread over fewer than ten atoms. Our DFT code is version 0.2.0, and VASP is version 6.6.1, in our patched build r10. PET-MAD gives forces in two ways, as the gradient of its energy and by a quicker direct prediction, which needn't agree with it. This cell was quenched with the gradient, and the glasses in the method's own check against measurements with the direct forces. The optical permittivity is from r²SCAN in VASP.", "check_against_measurements": {"summary": "Barriers for holes were compared with 18 photoemission values from three groups, mostly of simple oxides on GaN. A change of insulator within one group's values was 0.63 eV off, against 1.03 eV for predicting no change, but among the metal oxides alone it was hardly better than predicting no change. Barriers for electrons failed the same check (1.6 eV off, no better than no change), and oxynitrides, the interface's own dipole and the other properties are unchecked.", "properties": {"barrier for holes": {"bar": "missed, with an error in a change of 0.63 eV, where 0.5 was allowed and predicting no change gives 1.03", "least_change_taken_as_resolved": "0.65 eV"}}, "failed": {"barrier for electrons": "an error in a change of 1.63 eV, against a bar of 0.50 and 1.60 for predicting no change"}}, "known_limit": "Against 12 measured cases on GaN and SiC, ten of this method's conduction edges were within about 0.8 eV, as often high as low. MgO's was about 3 eV too low, and that of an oxide of Al and Ti 1.5 eV too high. So a change in the barrier for electrons between insulators was no better than predicting none.", "caveats": ["By our own rule, a cell is partly crystallised if its cations' strongest Bragg peak is over half a perfect crystal's. Glassy ones have 0.15 to 0.4 of it, and some lie between.", "The hybrid's gaps of these glasses can miss those of real films by about 2 eV either way. Silica's is 9.9 eV against a measured 8.9 (Afanas'ev and Stesmans, 2000), and MgO's barriers on GaN are 2.3 eV for holes and 0.1 for electrons, against a measured 1.2 and 2.8 (Supardan and colleagues, 2019)."], "quench_ps": 13.8, "partly_crystallised": false, "density_g_cm3": 3.024, "optical_permittivity_zz": 2.74, "gap_ev": {"r2scan": 4.195, "hse06": 5.301, "dielectric_dependent_pbe0": 7.216, "dielectric_dependent_pbe0_with_vibrations": 7.001}, "cations": {"Al": {"anions_around": 4.56, "median_bond_angstrom": 1.81}}, "largest_force_left_ev_angstrom": 0.033, "structure_from_learned_potential": {"lattice_angstrom": [[11.206, 0.0, 0.0], [0.0, 11.206, 0.0], [0.0, 0.0, 11.206]], "sites_fractional": [["Al", 0.591, 0.6176, 0.1439], ["O", 0.515, 0.4753, 0.6215], ["O", 0.8713, 0.4776, 0.9367], ["O", 0.1458, 0.2258, 0.7842], ["Al", 0.9386, 0.0172, 0.0048], ["O", 0.2589, 0.8677, 0.6421], ["O", 0.1184, 0.6734, 0.5892], ["Al", 0.411, 0.4681, 0.9326], ["O", 0.439, 0.2365, 0.1559], ["Al", 0.871, 0.683, 0.3155], ["Al", 0.5923, 0.709, 0.9014], ["O", 0.0211, 0.6818, 0.376], ["O", 0.4987, 0.7631, 0.6103], ["Al", 0.3877, 0.2513, 0.32], ["O", 0.3157, 0.5955, 0.7271], ["Al", 0.5662, 0.7891, 0.3444], ["O", 0.7219, 0.2768, 0.8169], ["O", 0.8994, 0.1012, 0.1458], ["O", 0.3869, 0.9666, 0.0173], ["O", 0.6621, 0.7388, 0.2274], ["O", 0.507, 0.6476, 0.3741], ["Al", 0.5499, 0.3566, 0.1674], ["O", 0.6483, 0.8619, 0.4554], ["Al", 0.2338, 0.9821, 0.0582], ["O", 0.6815, 0.7976, 0.8016], ["Al", 0.1283, 0.3428, 0.4181], ["O", 0.2938, 0.1144, 0.314], ["O", 0.6895, 0.2579, 0.2786], ["Al", 0.6889, 0.1624, 0.913], ["O", 0.7212, 0.3774, 0.4615], ["Al", 0.4976, 0.1092, 0.5683], ["Al", 0.929, 0.9234, 0.6703], ["O", 0.8012, 0.0422, 0.923], ["Al", 0.1345, 0.8587, 0.275], ["Al", 0.448, 0.9881, 0.8535], ["O", 0.2913, 0.3575, 0.6973], ["Al", 0.9984, 0.0689, 0.508], ["Al", 0.1214, 0.3712, 0.7131], ["O", 0.0567, 0.3493, 0.0004], ["O", 0.4982, 0.3687, 0.8469], ["Al", 0.0375, 0.5606, 0.5007], ["Al", 0.3648, 0.4944, 0.359], ["Al", 0.1399, 0.232, 0.9449], ["O", 0.5942, 0.0403, 0.8787], ["O", 0.9478, 0.0848, 0.6587], ["Al", 0.5145, 0.6171, 0.5333], ["O", 0.8729, 0.8681, 0.0543], ["Al", 0.1383, 0.1339, 0.3031], ["O", 0.1014, 0.5061, 0.8047], ["Al", 0.6389, 0.2463, 0.4318], ["O", 0.2802, 0.3535, 0.3788], ["O", 0.4858, 0.2091, 0.4351], ["O", 0.7226, 0.004, 0.2236], ["O", 0.9119, 0.553, 0.5844], ["Al", 0.9639, 0.7394, 0.0876], ["O", 0.0964, 0.9254, 0.0023], ["Al", 0.8296, 0.3957, 0.8008], ["O", 0.782, 0.9024, 0.6218], ["Al", 0.7978, 0.5173, 0.0743], ["O", 0.2949, 0.5846, 0.971], ["O", 0.4662, 0.4811, 0.0882], ["O", 0.6282, 0.8636, 0.0343], ["Al", 0.1652, 0.6326, 0.7323], ["O", 0.4763, 0.8954, 0.2614], ["Al", 0.6984, 0.9243, 0.899], ["O", 0.0085, 0.1313, 0.9223], ["Al", 0.7431, 0.8575, 0.1573], ["Al", 0.3551, 0.6896, 0.8515], ["O", 0.3516, 0.5576, 0.4994], ["O", 0.8684, 0.396, 0.1814], ["O", 0.4901, 0.5986, 0.8698], ["O", 0.093, 0.7447, 0.1787], ["O", 0.4526, 0.8179, 0.8686], ["O", 0.0931, 0.1798, 0.454], ["O", 0.2173, 0.139, 0.0529], ["O", 0.0541, 0.9973, 0.2909], ["O", 0.2746, 0.5775, 0.2512], ["O", 0.2028, 0.7507, 0.8332], ["O", 0.0918, 0.2714, 0.2514], ["O", 0.4213, 0.9844, 0.4788], ["O", 0.8686, 0.6381, 0.1578], ["Al", 0.3592, 0.4795, 0.6329], ["Al", 0.7645, 0.4203, 0.3062], ["O", 0.6792, 0.6237, 0.0106], ["Al", 0.5967, 0.3686, 0.7193], ["Al", 0.9934, 0.1779, 0.7742], ["Al", 0.3467, 0.9601, 0.3386], ["O", 0.8647, 0.0498, 0.422], ["O", 0.466, 0.0013, 0.6926], ["O", 0.6678, 0.4766, 0.1808], ["Al", 0.6624, 0.7878, 0.626], ["Al", 0.1087, 0.5959, 0.2571], ["O", 0.0287, 0.9141, 0.5442], ["O", 0.2561, 0.9209, 0.1975], ["O", 0.6575, 0.1142, 0.5236], ["O", 0.48, 0.3982, 0.3052], ["O", 0.0731, 0.5202, 0.1218], ["O", 0.5046, 0.2354, 0.6716], ["O", 0.7977, 0.5604, 0.3752], ["O", 0.3838, 0.1366, 0.8765], ["O", 0.4567, 0.7083, 0.1133], ["Al", 0.3615, 0.2028, 0.0231], ["Al", 0.3891, 0.2663, 0.7843], ["O", 0.3051, 0.3322, 0.9496], ["O", 0.9689, 0.8743, 0.8048], ["Al", 0.0387, 0.5119, 0.9559], ["O", 0.7301, 0.4543, 0.6956], ["Al", 0.744, 0.1533, 0.1689], ["O", 0.9564, 0.326, 0.7422], ["Al", 0.0224, 0.372, 0.155], ["Al", 0.769, 0.5172, 0.5477], ["Al", 0.0761, 0.8117, 0.8916], ["Al", 0.1577, 0.8198, 0.5406], ["O", 0.6742, 0.6441, 0.5643], ["O", 0.2269, 0.8521, 0.401], ["O", 0.0668, 0.4758, 0.3578], ["O", 0.1121, 0.4164, 0.5615], ["O", 0.8635, 0.8386, 0.2792], ["Al", 0.403, 0.8885, 0.6048], ["O", 0.6638, 0.2241, 0.0552], ["Al", 0.3477, 0.5942, 0.115], ["O", 0.0138, 0.679, 0.9539], ["Al", 0.8907, 0.9961, 0.2737], ["Al", 0.7361, 0.9849, 0.4915], ["Al", 0.4765, 0.8668, 0.1033]]}, "structure_after_r2scan": {"lattice_angstrom": [[11.424, -0.085, -0.065], [-0.085, 10.816, -0.086], [-0.065, -0.086, 11.328]], "sites_fractional": [["Al", 0.5876, 0.614, 0.1342], ["O", 0.5135, 0.4757, 0.6294], ["O", 0.8708, 0.4736, 0.937], ["O", 0.141, 0.2228, 0.7828], ["Al", 0.9334, 0.0217, 0.0096], ["O", 0.2687, 0.8777, 0.6507], ["O", 0.1206, 0.6804, 0.5952], ["Al", 0.4108, 0.4583, 0.9351], ["O", 0.4393, 0.2272, 0.1526], ["Al", 0.8826, 0.6859, 0.3106], ["Al", 0.5897, 0.7079, 0.9006], ["O", 0.0305, 0.7021, 0.3729], ["O", 0.4998, 0.7576, 0.6085], ["Al", 0.3883, 0.2519, 0.3154], ["O", 0.3132, 0.6005, 0.7265], ["Al", 0.5654, 0.7883, 0.342], ["O", 0.7181, 0.2805, 0.8162], ["O", 0.9012, 0.112, 0.1481], ["O", 0.3835, 0.9852, 0.0436], ["O", 0.6546, 0.7385, 0.2235], ["O", 0.503, 0.6424, 0.3732], ["Al", 0.5522, 0.3487, 0.1635], ["O", 0.6448, 0.8649, 0.4551], ["Al", 0.2258, 0.9718, 0.0732], ["O", 0.6735, 0.8021, 0.8017], ["Al", 0.1363, 0.3485, 0.4189], ["O", 0.2911, 0.1138, 0.3136], ["O", 0.6873, 0.26, 0.2781], ["Al", 0.6834, 0.1722, 0.9176], ["O", 0.719, 0.3844, 0.457], ["Al", 0.5016, 0.1087, 0.5605], ["Al", 0.9288, 0.9208, 0.6679], ["O", 0.7948, 0.0516, 0.9319], ["Al", 0.1236, 0.8456, 0.2935], ["Al", 0.4546, 0.985, 0.8318], ["O", 0.2921, 0.355, 0.7009], ["Al", 0.9977, 0.0755, 0.5112], ["Al", 0.1231, 0.3698, 0.713], ["O", 0.0588, 0.3424, 0.9965], ["O", 0.5003, 0.3599, 0.8502], ["Al", 0.0417, 0.5667, 0.5044], ["Al", 0.3745, 0.5041, 0.3568], ["Al", 0.1495, 0.2277, 0.9423], ["O", 0.5886, 0.0465, 0.885], ["O", 0.9425, 0.0878, 0.6583], ["Al", 0.5174, 0.6109, 0.5325], ["O", 0.869, 0.87, 0.0551], ["Al", 0.1387, 0.1327, 0.3064], ["O", 0.1032, 0.5059, 0.8071], ["Al", 0.636, 0.2499, 0.4269], ["O", 0.2837, 0.3578, 0.3747], ["O", 0.4868, 0.21, 0.4301], ["O", 0.726, 0.0097, 0.2199], ["O", 0.9147, 0.5584, 0.5801], ["Al", 0.9664, 0.7432, 0.0844], ["O", 0.0885, 0.9182, 0.0118], ["Al", 0.8288, 0.3982, 0.7965], ["O", 0.7837, 0.9007, 0.6182], ["Al", 0.7958, 0.5158, 0.0712], ["O", 0.2953, 0.5766, 0.9713], ["O", 0.47, 0.4809, 0.087], ["O", 0.6269, 0.8665, 0.0354], ["Al", 0.1663, 0.635, 0.7355], ["O", 0.4737, 0.8964, 0.2645], ["Al", 0.6935, 0.9295, 0.904], ["O", 0.0103, 0.1229, 0.9202], ["Al", 0.7427, 0.8555, 0.1572], ["Al", 0.3523, 0.6891, 0.8564], ["O", 0.3573, 0.5556, 0.5019], ["O", 0.8654, 0.3872, 0.1777], ["O", 0.4843, 0.5965, 0.8711], ["O", 0.0906, 0.7411, 0.1768], ["O", 0.4471, 0.8244, 0.8746], ["O", 0.0971, 0.1827, 0.4559], ["O", 0.2128, 0.1321, 0.0535], ["O", 0.0501, 0.9948, 0.2937], ["O", 0.278, 0.5802, 0.2478], ["O", 0.2033, 0.7544, 0.8407], ["O", 0.0896, 0.2723, 0.254], ["O", 0.4181, 0.9838, 0.4768], ["O", 0.8679, 0.6411, 0.1534], ["Al", 0.3598, 0.4798, 0.6352], ["Al", 0.7639, 0.4228, 0.3017], ["O", 0.677, 0.6208, 0.005], ["Al", 0.596, 0.3677, 0.7216], ["Al", 0.9906, 0.1773, 0.7784], ["Al", 0.342, 0.9558, 0.3383], ["O", 0.8664, 0.055, 0.4239], ["O", 0.4914, 0.9914, 0.6808], ["O", 0.6695, 0.4769, 0.1774], ["Al", 0.6588, 0.7912, 0.6231], ["Al", 0.1154, 0.5932, 0.2521], ["O", 0.0325, 0.9186, 0.5484], ["O", 0.2464, 0.9067, 0.2091], ["O", 0.6591, 0.1199, 0.5203], ["O", 0.4809, 0.3987, 0.2985], ["O", 0.0678, 0.5131, 0.1238], ["O", 0.5005, 0.232, 0.67], ["O", 0.809, 0.5638, 0.371], ["O", 0.3714, 0.1173, 0.8619], ["O", 0.4567, 0.7119, 0.1071], ["Al", 0.3644, 0.1683, 0.0222], ["Al", 0.3879, 0.2587, 0.7838], ["O", 0.3105, 0.3142, 0.9478], ["O", 0.9718, 0.8682, 0.7985], ["Al", 0.0371, 0.5072, 0.9558], ["O", 0.731, 0.4555, 0.6911], ["Al", 0.748, 0.1626, 0.1668], ["O", 0.9542, 0.3282, 0.7424], ["Al", 0.0165, 0.3592, 0.1486], ["Al", 0.7731, 0.5197, 0.5454], ["Al", 0.0743, 0.8121, 0.8917], ["Al", 0.1632, 0.8313, 0.552], ["O", 0.6744, 0.6435, 0.5582], ["O", 0.2263, 0.8545, 0.4123], ["O", 0.0753, 0.4869, 0.365], ["O", 0.1163, 0.4201, 0.5646], ["O", 0.8579, 0.8418, 0.2795], ["Al", 0.4067, 0.884, 0.5981], ["O", 0.6612, 0.2367, 0.0589], ["Al", 0.3489, 0.5943, 0.1133], ["O", 0.0129, 0.676, 0.9534], ["Al", 0.8905, 0.0029, 0.2746], ["Al", 0.7388, 0.9883, 0.491], ["Al", 0.4793, 0.8762, 0.1068]]}, "run_times": ["r²SCAN and HSE06 on the channel's crystal in our DFT code (8 atoms): 8 s on 16 vCPUs (Intel Xeon).", "melt and quench of the insulator on the channel with PET-MAD, 10 runs (295 atoms): 689 to 2,245 s each on 16 vCPUs (AMD EPYC, Intel Xeon).", "r²SCAN relaxation of the stack in our DFT code, 10 runs (391 atoms): 114 to 280 s each on 16 vCPUs (AMD EPYC, Intel Xeon).", "melt, quench and vibrations of the glass with PET-MAD, on its energy's gradient, 6 runs (125 atoms): 4,815 to 4,886 s each on 4 vCPUs (AMD EPYC).", "r²SCAN relaxation of the glass in our DFT code, 6 runs (125 atoms): 53 to 286 s each on 16 vCPUs (AMD EPYC).", "levels of the glass in our DFT code, once with HSE06 and twice with dielectric-dependent PBE0, 6 runs (125 atoms): 140 to 307 s each on 16 vCPUs (AMD EPYC, Intel Xeon)."]}